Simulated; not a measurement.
{"series": "Ions by the loss of X from RuBrX, in the gas", "what_changes": "the ligand X", "about": "These values are gathered from the members' own records, and the series may have further members that aren't given here. A pair of members is compared in the methods that have both. The methods disagree on it if two put it in opposite orders, each by more than any stated margin, and it's otherwise too close to tell if one is within that margin. Signs are counted likewise. A percentage is null where the mean size is within the margin. Agreement between methods doesn't show that they're right.", "quantities": [{"quantity": "the threshold at 0 K of dissociative attachment, with the electron on what is lost, in eV", "methods_and_checks": ["A threshold is the least energy that an electron has to bring for the parts at rest, with no barrier or resonance calculated, and a negative one means that the step gives out energy. Single points in PySCF, in a triple-zeta basis with diffuse functions (quadruple zeta for CCSD(T)), on ωB97X-D3(BJ) structures, with a shared spin–orbit shift and, unless the value is vertical, zero-point energy. A member may never have been made. Each ion has the lowest form that any start reached. Other isomers weren't searched for, and may lie lower. Thresholds of attachment aren't checked against measurements."], "members": [{"member": "e⁻ + Ru(allyl)Br → RuBr + allyl⁻ (X = allyl, allyl)", "note": "ωB97M-V is 0.40 eV from CCSD(T) for this value, so the main value is unsure.", "ωB97M-V": 2.39, "PBE0-D3(BJ)": 2.64, "r²SCAN-D4": 2.85, "B2GP-PLYP-D3(BJ)": 2.76, "CCSD(T)": 2.79}, {"member": "e⁻ + RuClBr → RuBr + Cl⁻ (X = Cl)", "ωB97M-V": 0.14, "PBE0-D3(BJ)": 0.39, "r²SCAN-D4": 0.57, "B2GP-PLYP-D3(BJ)": 0.31, "CCSD(T)": 0.43}, {"member": "e⁻ + RuBr2 → RuBr + Br⁻ (X = Br)", "ωB97M-V": -0.14, "PBE0-D3(BJ)": 0.12, "r²SCAN-D4": 0.29, "B2GP-PLYP-D3(BJ)": 0.07, "CCSD(T)": 0.14}], "agreement": {"margin": 0.05, "all methods": {"on_each_member's_sign": {"agree": 2, "disagree": 1}, "on_each_pair's_order": {"agree": 3, "disagree": 0}}, "PBE0-D3(BJ) against ωB97M-V": {"on_each_member's_sign": {"agree": 2, "disagree": 1}, "on_each_pair's_order": {"agree": 3, "disagree": 0}, "mean_difference": 0.253, "mean_absolute_difference_as_percent_of_the_mean_size": 28.5, "mean_absolute_difference_in_changes_between_members_as_percent_of_their_mean_size": 0.4}, "r²SCAN-D4 against ωB97M-V": {"on_each_member's_sign": {"agree": 2, "disagree": 1}, "on_each_pair's_order": {"agree": 3, "disagree": 0}, "mean_difference": 0.44, "mean_absolute_difference_as_percent_of_the_mean_size": 49.4, "mean_absolute_difference_in_changes_between_members_as_percent_of_their_mean_size": 1.2}, "B2GP-PLYP-D3(BJ) against ωB97M-V": {"on_each_member's_sign": {"agree": 2, "disagree": 1}, "on_each_pair's_order": {"agree": 3, "disagree": 0}, "mean_difference": 0.25, "mean_absolute_difference_as_percent_of_the_mean_size": 28.1, "mean_absolute_difference_in_changes_between_members_as_percent_of_their_mean_size": 7.9}, "CCSD(T) against ωB97M-V": {"on_each_member's_sign": {"agree": 2, "disagree": 1}, "on_each_pair's_order": {"agree": 3, "disagree": 0}, "mean_difference": 0.323, "mean_absolute_difference_as_percent_of_the_mean_size": 36.3, "mean_absolute_difference_in_changes_between_members_as_percent_of_their_mean_size": 4.7}}}, {"quantity": "the threshold at 0 K of dissociative ionisation, in eV", "methods_and_checks": ["A threshold is the least energy that an electron has to bring for the parts at rest, with no barrier or resonance calculated, and a negative one means that the step gives out energy. Single points in PySCF, in a triple-zeta basis with diffuse functions (quadruple zeta for CCSD(T)), on ωB97X-D3(BJ) structures, with a shared spin–orbit shift and, unless the value is vertical, zero-point energy. A member may never have been made. Each ion has the lowest form that any start reached. Other isomers weren't searched for, and may lie lower. The check that follows covers only the members that are marked as within it. On 16 measured thresholds of dissociative ionisation (of halomethanes, three hydrides and three carbonyls), ωB97M-V is off by a mean of 0.25 eV (2.1%), which passes the limit of 3% that was set beforehand, as do its trends."], "members": [{"member": "e⁻ + Ru(allyl)Br → RuBr⁺ + allyl + 2 e⁻ (X = allyl, allyl)", "ωB97M-V": 11.11, "PBE0-D3(BJ)": 11.1, "r²SCAN-D4": 11.14, "B2GP-PLYP-D3(BJ)": 11.31, "CCSD(T)": 11.31}, {"member": "e⁻ + RuClBr → RuBr⁺ + Cl + 2 e⁻ (X = Cl)", "ωB97M-V": 11.96, "PBE0-D3(BJ)": 11.97, "r²SCAN-D4": 12.1, "B2GP-PLYP-D3(BJ)": 11.91, "CCSD(T)": 12.0}, {"member": "e⁻ + RuBr2 → RuBr⁺ + Br + 2 e⁻ (X = Br)", "ωB97M-V": 11.33, "PBE0-D3(BJ)": 11.44, "r²SCAN-D4": 11.57, "B2GP-PLYP-D3(BJ)": 11.39, "CCSD(T)": 11.45}], "agreement": {"margin": 0.05, "all methods": {"on_each_member's_sign": {"agree": 3, "disagree": 0}, "on_each_pair's_order": {"agree": 3, "disagree": 0}}, "PBE0-D3(BJ) against ωB97M-V": {"on_each_member's_sign": {"agree": 3, "disagree": 0}, "on_each_pair's_order": {"agree": 3, "disagree": 0}, "mean_difference": 0.0367, "mean_absolute_difference_as_percent_of_the_mean_size": 0.4, "mean_absolute_difference_in_changes_between_members_as_percent_of_their_mean_size": 14.1}, "r²SCAN-D4 against ωB97M-V": {"on_each_member's_sign": {"agree": 3, "disagree": 0}, "on_each_pair's_order": {"agree": 3, "disagree": 0}, "mean_difference": 0.137, "mean_absolute_difference_as_percent_of_the_mean_size": 1.2, "mean_absolute_difference_in_changes_between_members_as_percent_of_their_mean_size": 24.7}, "B2GP-PLYP-D3(BJ) against ωB97M-V": {"on_each_member's_sign": {"agree": 3, "disagree": 0}, "on_each_pair's_order": {"agree": 3, "disagree": 0}, "mean_difference": 0.07, "mean_absolute_difference_as_percent_of_the_mean_size": 0.9, "mean_absolute_difference_in_changes_between_members_as_percent_of_their_mean_size": 29.4}, "CCSD(T) against ωB97M-V": {"on_each_member's_sign": {"agree": 3, "disagree": 0}, "on_each_pair's_order": {"agree": 3, "disagree": 0}, "mean_difference": 0.12, "mean_absolute_difference_as_percent_of_the_mean_size": 1.0, "mean_absolute_difference_in_changes_between_members_as_percent_of_their_mean_size": 18.8}}}, {"quantity": "the threshold at 0 K of dissociative attachment, with the electron on what remains, in eV", "methods_and_checks": ["A threshold is the least energy that an electron has to bring for the parts at rest, with no barrier or resonance calculated, and a negative one means that the step gives out energy. Single points in PySCF, in a triple-zeta basis with diffuse functions (quadruple zeta for CCSD(T)), on ωB97X-D3(BJ) structures, with a shared spin–orbit shift and, unless the value is vertical, zero-point energy. A member may never have been made. Each ion has the lowest form that any start reached. Other isomers weren't searched for, and may lie lower. Thresholds of attachment aren't checked against measurements."], "members": [{"member": "e⁻ + Ru(allyl)Br → RuBr⁻ + allyl (X = allyl, allyl)", "ωB97M-V": 1.61, "PBE0-D3(BJ)": 1.69, "r²SCAN-D4": 1.66, "B2GP-PLYP-D3(BJ)": 1.82, "CCSD(T)": 1.68}, {"member": "e⁻ + RuClBr → RuBr⁻ + Cl (X = Cl)", "ωB97M-V": 2.45, "PBE0-D3(BJ)": 2.56, "r²SCAN-D4": 2.62, "B2GP-PLYP-D3(BJ)": 2.41, "CCSD(T)": 2.38}, {"member": "e⁻ + RuBr2 → RuBr⁻ + Br (X = Br)", "ωB97M-V": 1.82, "PBE0-D3(BJ)": 2.03, "r²SCAN-D4": 2.09, "B2GP-PLYP-D3(BJ)": 1.89, "CCSD(T)": 1.82}], "agreement": {"margin": 0.05, "all methods": {"on_each_member's_sign": {"agree": 3, "disagree": 0}, "on_each_pair's_order": {"agree": 3, "disagree": 0}}, "PBE0-D3(BJ) against ωB97M-V": {"on_each_member's_sign": {"agree": 3, "disagree": 0}, "on_each_pair's_order": {"agree": 3, "disagree": 0}, "mean_difference": 0.133, "mean_absolute_difference_as_percent_of_the_mean_size": 6.8, "mean_absolute_difference_in_changes_between_members_as_percent_of_their_mean_size": 15.5}, "r²SCAN-D4 against ωB97M-V": {"on_each_member's_sign": {"agree": 3, "disagree": 0}, "on_each_pair's_order": {"agree": 3, "disagree": 0}, "mean_difference": 0.163, "mean_absolute_difference_as_percent_of_the_mean_size": 8.3, "mean_absolute_difference_in_changes_between_members_as_percent_of_their_mean_size": 26.2}, "B2GP-PLYP-D3(BJ) against ωB97M-V": {"on_each_member's_sign": {"agree": 3, "disagree": 0}, "on_each_pair's_order": {"agree": 3, "disagree": 0}, "mean_difference": 0.08, "mean_absolute_difference_as_percent_of_the_mean_size": 5.4, "mean_absolute_difference_in_changes_between_members_as_percent_of_their_mean_size": 29.8}, "CCSD(T) against ωB97M-V": {"on_each_member's_sign": {"agree": 3, "disagree": 0}, "on_each_pair's_order": {"agree": 3, "disagree": 0}, "mean_difference": 0.0, "mean_absolute_difference_as_percent_of_the_mean_size": 2.4, "mean_absolute_difference_in_changes_between_members_as_percent_of_their_mean_size": 16.7}}}]}